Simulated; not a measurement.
{"formula": "Sc3MgN", "space_group": "Pm", "property": "electron–phonon coupling and superconductivity", "method": {"name": "An attempt at harmonic phonons and their coupling to the electrons by linear response in r²SCAN, without spin–orbit coupling, and then at the isotropic Eliashberg equations, with an assumed μ* of 0.13, the conventional value (arXiv:cond-mat/9604124), which we take at the phonons' root mean square energy", "program": "dft", "known_error": "In our tests on 39 superconductors it gave 0.3 to 5.5 times the measured transition temperature, and typically 1.3 times, on 20 its λ was typically 1.5 times the value inferred from experiment, and a few metals that hardly superconduct, or don't, got transitions of up to 12 K."}, "caution": "Some of these results are doubtful; see the notes after them.", "values": {"electron_phonon_coupling_lambda": null, "superconducting_temperature_K": null}, "structure": {"cell": {"a": 5.567, "b": 3.221, "c": 10.771, "beta": 100.17}, "sites": [["Sc", "1a", 0, 0, 0], ["Sc", "1a", 0.149, 0, 0.4948], ["Sc", "1a", 0.4136, 0, 0.2331], ["Sc", "1a", 0.5745, 0, 0.7363], ["Sc", "1b", 0.5076, 0.5, 0.0032], ["Sc", "1b", 0.9181, 0.5, 0.2316], ["Mg", "1b", 0.0824, 0.5, 0.7449], ["Mg", "1b", 0.6445, 0.5, 0.487], ["N", "1a", 0.7115, 0, 0.1169], ["N", "1b", 0.2067, 0.5, 0.1114]], "relaxed_in": "r²SCAN", "starting_structure": "a calculated one from the Alexandria database"}, "ground_state": {"method": "r²SCAN", "program": "dft", "energy_above_hull_meV_per_atom": 61, "magnetic_order": "ferrimagnetic", "kind_of_order_is_decided_in_this_method": false}, "notes_on_the_results": {"notes": ["No value is given. The ground state has moments, which a run in PBEsol didn't keep, and this calculation is of the crystal without them.", "The run's numbers follow all the same. They may be far off.", "The DFT code relaxed the crystal again in r²SCAN, where its volume is 0.1% larger. Linear response gave its harmonic phonons and their coupling to the electrons, on a mesh that stands for a supercell 11 Å wide. The electrons' smearing of 0.4 eV, with which the phonons were calculated, can hide a weak charge-density wave. For the sums over the Fermi surface, the phonons and their coupling were interpolated onto a much denser mesh.", "Coupling: λ = 0.26, with 0.63 states per eV per atom at r²SCAN's Fermi level. The phonons that couple have a logarithmic mean of 26.0 meV and a root mean square of 32.5 meV, so λ⟨ω²⟩ = 274 meV². That product goes inversely as the mass of the atoms that move, so it weighs light atoms most, and compares the strength of scattering only between crystals of like masses. The highest phonon is 62.0 meV.", "Phonons under 26.9 meV give half of λ. By wavevector, the 45% of the zone that couples most strongly gives half. The three lowest of the 30 branches give 15%. By the atoms that move, Sc gives 0.17, Mg gives 0.05 and N gives 0.04.", "Transition: the isotropic Eliashberg equations give none down to 0.1 K with an assumed repulsion of μ* = 0.13, or even 0.10.", "The coupling makes the electrons 1 + λ = 1.26 times as heavy, and with that their heat capacity over the temperature is γ = 9.34 mJ/(mol K²) per formula unit. The bands alone give a plasma energy of E = 2.2 eV and a Fermi speed of v = 0.24 × 10⁶ m/s, in the mean over directions. With no isotropic transition, no gap, penetration depth or coherence length is given.", "With an eighth of the points on the mesh for the Fermi surface, λ comes out within 1%. The full mesh's density of states is within 3% of the converged one. The phonons' own mesh wasn't refined. At q = (0, 0, 0.5), q = (0, 0.5, 0), q = (0, 0.5, 0.5), q = (0.5, 0, 0), q = (0.5, 0, −0.5) and q = (0.5, 0.5, 0) in the reciprocal axes of the cell that is given, where a distortion would double the primitive cell, the phonons are merely interpolated, so an instability there could be missed.", "The remaining notes are on the crystal's structure and ground state.", "The crystal lies 61 meV per atom above another structure of this formula, one from Alexandria in space group Pm-3m.", "The magnetic order is undecided, since the lowest states are too close to rank with confidence. DFT often gives a metal weak moments that the real one lacks, so this one's may not be real."]}, "run_times": {"this_property": ["r²SCAN single point (10 atoms, 60 k-points): 15 s on 4 vCPUs (Intel Xeon).", "r²SCAN single point (10 atoms, 486 k-points): 23 s on 16 vCPUs (Intel Xeon).", "r²SCAN relaxation (10 atoms, 216 k-points, 5 steps): 30 s on 16 vCPUs (Intel Xeon).", "r²SCAN DFPT electron–phonon coupling with its ground state, Boltzmann resistivity and Eliashberg equations (10 atoms, 162 k-points, 6-point q-mesh, 3,072-point fine k- and q-mesh): 92 min on 60 vCPUs (Intel Xeon).", "Together these used 92 vCPU-hours."]}}